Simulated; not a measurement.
{"molecule": "Mo(CO)(NO)", "what": "How carbonyl(nitrosyl)molybdenum ionises, takes up an electron and breaks into ions, in the gas", "formula": "CMoNO2", "ligands": {"CO": "carbonyl", "NO": "nitrosyl"}, "about": "Each species is calculated as one molecule in vacuum, in its lowest form found. Molecules are chosen to fill series, and some have never been made.", "series": ["The ions of M(CO)(NO), in the gas", "The ions of Mo(CO)L (L neutral), in the gas", "The ions of Mo(CO)ₙ(NO), in the gas", "Ions by the loss of CO from M(CO)(NO), in the gas", "Ions by the loss of CO from Mo(CO)L (L neutral), in the gas", "Ions by the loss of NO from M(CO)(NO), in the gas", "Ions by the loss of L from Mo(CO)L (L neutral), in the gas", "Ions by the loss of NO from Mo(CO)ₙ(NO), in the gas"], "method": {"program": "PySCF 2.15.1, with density fitting. Our own code converges most of its orbitals, by direct minimisation, moves the atoms, and does some of its sums in a faster order.", "structures": "Relaxed in ωB97X-D3(BJ) and def2-TZVP (def2-SVP on C and H past 12 atoms), with core potentials beyond Kr, and with diffuse s and p functions for an anion. Differences of its forces gave the harmonic vibrations. Hirshfeld's charges and spins rest on spherical, spin-restricted Hartree–Fock atoms in their ground configurations, with fractional fillings.", "search": "A neutral's shapes, conformers and spins were searched with the learned potential OrbMol-v2, and then with DFT. Each ion was relaxed in its likely spins, first in def2-SVP, from the neutral's structure, from forms that the potential proposed and, with up to 8 atoms, from stretched and bent ones. It's the lowest form that any start reached, even if its bonds changed. Other isomers weren't searched for, and may lie lower.", "energies": "Differences of single points on those structures, with all electrons and scalar relativity (X2C), in x2c-TZVPPall with diffuse s, p and d functions (on H, x2c-TZVPall with a diffuse s). Each electronic state is the lowest found in ωB97X-D3(BJ), and the other methods start from it. Open shells are unrestricted, and so is a singlet where that was found to lower it. The main method is ωB97M-V, whose VV10 term is added after convergence, and B2GP-PLYP is a double hybrid. Each species has the spin that is lowest in ωB97M-V, unless all three other functionals put another lower. PBE0, and r²SCAN more so, tend to spread a hole or an extra electron too widely, which makes such ions too stable. An anion counts only if it holds its electron, in ωB97M-V and at its own structure, since the energy of one that doesn't depends on the basis.", "CCSD(T)": "On BHandHLYP's determinant of the same state, in x2c-QZVPPall with diffuse s to f functions (on H, x2c-TZVPPall with diffuse s and p). The empty orbitals are cut to the natural ones with fillings over about 10⁻⁴, and MP2 adds the rest. The valence is correlated, with the outer core of groups 1 to 12 and the filled d shell of groups 13 and 14. It isn't extrapolated to a complete basis.", "shared_terms": "Every method's value includes the same spin–orbit shift, from two-component X2C with Boettger's screening, in a split-valence basis, with 30% exact and 70% non-collinear Slater exchange, whose spin part is scaled where a transition metal's spin would otherwise change. In tests that scaling itself lowered a state by up to 0.14 eV (2% of an ionisation energy), and which states had it isn't recorded. The shift can also miss much of a degenerate level's lowering, which matters most in small radicals of heavy metals. Adiabatic values and thresholds are for 0 K, with the same unscaled zero-point energies. Vertical ones have none. An affinity is positive where the anion lies below the neutral.", "neutrals_whose_search_was_refined_in_PBE0-D3(BJ)_in_dft": ["CO", "NO"]}, "checks_against_measurements": ["On 24 measured vertical ionisation energies of transition metals' compounds (d⁰ and d¹⁰ halides and oxides, metallocenes and two carbonyls), ωB97M-V is off by a mean of 0.22 eV (2.3%), which passes the limit of 5% that was set beforehand, as do its trends. It had no case like this one, so this counts as unchecked.", "On 23 measured adiabatic ionisation energies of transition metals' compounds (small oxides, carbonyls, Cp compounds and three monofluorides), ωB97M-V is off by a mean of 0.22 eV (2.9%), which passes the limit of 5% that was set beforehand, as do its trends. It had no case like this one, so this counts as unchecked.", "On 36 measured adiabatic electron affinities of transition metals' compounds (mostly oxides and carbonyls, with only two halides), ωB97M-V is off by a mean of 0.20 eV (9.8%), which passes the limit of 12% that was set beforehand, as do its trends. It had no case like this one, so this counts as unchecked.", "On 14 measured vertical detachment energies (two thirds of them of metal halides' closed-shell anions), ωB97M-V is off by a mean of 0.13 eV (2.7%), but that is too few to judge. It gave no value for 1 more. Its mean signed error is -2.0%, and its largest is 0.22 eV. Its differences between related molecules are 17% off, and 5 of the 5 that are clearly not zero have the right sign. The other methods' mean errors are PBE0-D3(BJ) 11.1% on 14, r²SCAN-D4 15.0% on 14, B2GP-PLYP-D3(BJ) 5.4% on 14, CCSD(T) 1.2% on 14.", "On 16 measured thresholds of dissociative ionisation (of halomethanes, three hydrides and three carbonyls), ωB97M-V is off by a mean of 0.25 eV (2.1%), which passes the limit of 3% that was set beforehand, as do its trends. It had no case like this one, so this counts as unchecked.", "Vertical affinities and the other thresholds have no check of their own."], "check_of_the_search": "120 of these molecules, of up to 25 atoms, were drawn at random and calculated again from other starts, with twice the search. Of 63 main-group ones, 59 kept their ionisation energies and adiabatic affinity within 0.05 eV (about 0.5% of an ionisation energy), and in 1 a value changed by over 0.2 eV or only one search found the ion. Of 57 with a transition metal, 54 kept their ionisation energies and adiabatic affinity within 0.05 eV (about 0.5% of an ionisation energy), and in none a value changed by over 0.2 eV or only one search found the ion.", "check_in_a_second_code": "Psi4 1.11 repeated ωB97M-V's single points for 56 small molecules drawn at random, from its own first guess and with no search for the electronic state. Of 99 adiabatic ionisation energies and affinities, 88 agree within 0.02 eV (about 0.2% of an ionisation energy, or 1% of an affinity), and 9 differ by over 0.1 eV. In 8 of those Psi4's total energies are the higher, as they would be if it stopped in a higher state. The median difference is 0.3 meV. ", "doubts": ["Some of these results are doubtful; see the notes after them."], "ionisation": {"vertical_ionisation_energy": {"eV": {"ωB97M-V": 7.24, "PBE0-D3(BJ)": 7.39, "r²SCAN-D4": 7.46, "B2GP-PLYP-D3(BJ)": 7.4, "CCSD(T)": 7.47}, "agreement": "They agree on its sign, and span 0.23 eV (3% of ωB97M-V's).", "of_which_eV": {"spin–orbit": 0.0}}, "adiabatic_ionisation_energy": {"eV": {"ωB97M-V": 6.89, "PBE0-D3(BJ)": 7.15, "r²SCAN-D4": 7.31, "B2GP-PLYP-D3(BJ)": 7.19, "CCSD(T)": 7.23}, "agreement": "They agree on its sign, and span 0.42 eV (6% of ωB97M-V's).", "of_which_eV": {"zero-point": 0.0, "spin–orbit": 0.0}}, "the_ion's_relaxation_from_the_neutral's_structure_in_ωB97M-V_eV": -0.34, "the_orbital_that_is_emptied_in_ωB97M-V": {"percent_on": {"Mo 4d": 76, "O 2p": 13, "C 2p": 10}, "rms_radius_Å": 1.5, "without_that_electron_it_is_a": "triplet"}}, "attachment": {"vertical_electron_affinity": {"eV": {"ωB97M-V": 1.12, "PBE0-D3(BJ)": 1.17, "r²SCAN-D4": 1.2, "B2GP-PLYP-D3(BJ)": 1.92, "CCSD(T)": 1.39}, "agreement": "They agree on its sign, and span 0.80 eV (71% of ωB97M-V's).", "of_which_eV": {"spin–orbit": 0.01}}, "adiabatic_electron_affinity": {"eV": {"ωB97M-V": 1.17, "PBE0-D3(BJ)": 1.21, "r²SCAN-D4": 1.26, "B2GP-PLYP-D3(BJ)": 1.95, "CCSD(T)": 1.47}, "agreement": "They agree on its sign, and span 0.78 eV (67% of ωB97M-V's).", "of_which_eV": {"zero-point": 0.01, "spin–orbit": 0.0}}, "anion's_vertical_detachment_energy": {"eV": {"ωB97M-V": 1.2, "PBE0-D3(BJ)": 1.24, "r²SCAN-D4": 1.26, "B2GP-PLYP-D3(BJ)": 1.96, "CCSD(T)": 1.47}, "agreement": "They agree on its sign, and span 0.76 eV (63% of ωB97M-V's).", "of_which_eV": {"spin–orbit": 0.0}}, "the_ion's_relaxation_from_the_neutral's_structure_in_ωB97M-V_eV": -0.03, "the_extra_electron's_orbital_in_the_relaxed_anion_in_ωB97M-V": {"percent_on": {"Mo 5s": 65, "Mo 4d": 8, "beyond the free atoms' filled and partly filled shells": 20}, "rms_radius_Å": 2.3, "note": "One of the two states is a broken-symmetry singlet, which can make this orbital too local.", "without_that_electron_it_is_a": "doublet"}}, "breaking": {"a_threshold_is": "The least energy that an electron has to bring, for two parts at rest in their lowest forms. An ion can appear later than that, since no barrier or rate of breaking is calculated, and attachment happens only at the molecule's resonances, which aren't calculated either. A negative threshold means that the step gives out energy. To break a bond into neutrals or an ion pair, an electron usually has to excite the molecule first, which can take several eV more than the energy given. Only the breaks that are listed were calculated, and another, such as one within a ligand or the loss of H2 or HX, may need less.", "breaks": [{"parts": [{"species": "Mo(NO)", "name": "nitrosylmolybdenum", "spins": {"Mo(NO)": "quartet"}, "notes": ["Its ions weren't calculated here."]}, {"species": "CO", "name": "carbon monoxide", "spins": {"CO": "singlet", "CO⁺": "doublet"}, "in_ωB97M-V_eV": {"adiabatic ionisation energy": 14.21}, "notes": ["No form of CO⁻ was found that holds its electron and lies less than 1 eV above CO, in ωB97X-D3(BJ) and without zero-point energy."]}], "thresholds": [{"bond dissociation energy at 0 K": "Mo(CO)(NO) → Mo(NO) + CO", "eV": {"ωB97M-V": 0.97, "PBE0-D3(BJ)": 1.26, "r²SCAN-D4": 1.44, "B2GP-PLYP-D3(BJ)": 1.35, "CCSD(T)": 1.24}, "agreement": "They agree on its sign, and span 0.47 eV (48% of ωB97M-V's).", "of_which_eV": {"zero-point": -0.11, "spin–orbit": 0.0}}, {"dissociative ionisation": "e⁻ + Mo(CO)(NO) → Mo(NO) + CO⁺ + 2 e⁻", "eV": {"ωB97M-V": 15.19, "PBE0-D3(BJ)": 15.24, "r²SCAN-D4": 15.28, "B2GP-PLYP-D3(BJ)": 15.38, "CCSD(T)": 15.24}, "agreement": "They agree on its sign, and span 0.19 eV (1% of ωB97M-V's).", "of_which_eV": {"zero-point": -0.1, "spin–orbit": 0.0}, "dissociation_energy_of_Mo(CO)(NO)⁺_into_these_in_ωB97M-V_eV": 8.29}]}, {"parts": [{"species": "Mo(CO)", "name": "carbonylmolybdenum", "spins": {"Mo(CO)": "quintet", "Mo(CO)⁺": "sextet", "Mo(CO)⁻": "quartet"}, "in_ωB97M-V_eV": {"adiabatic ionisation energy": 6.13, "adiabatic electron affinity": 0.87}}, {"species": "NO", "name": "nitric oxide", "spins": {"NO": "doublet", "NO⁺": "singlet", "NO⁻": "triplet"}, "in_ωB97M-V_eV": {"adiabatic ionisation energy": 9.35, "adiabatic electron affinity": 0.11}}], "thresholds": [{"bond dissociation energy at 0 K": "Mo(CO)(NO) → Mo(CO) + NO", "eV": {"ωB97M-V": 2.56, "PBE0-D3(BJ)": 2.89, "r²SCAN-D4": 3.25, "B2GP-PLYP-D3(BJ)": 2.84, "CCSD(T)": 3.05}, "agreement": "They agree on its sign, and span 0.69 eV (27% of ωB97M-V's).", "of_which_eV": {"zero-point": -0.11, "spin–orbit": -0.01}}, {"dissociative ionisation": "e⁻ + Mo(CO)(NO) → Mo(CO)⁺ + NO + 2 e⁻", "eV": {"ωB97M-V": 8.68, "PBE0-D3(BJ)": 9.35, "r²SCAN-D4": 9.89, "B2GP-PLYP-D3(BJ)": 9.06, "CCSD(T)": 9.34}, "agreement": "They agree on its sign, and span 1.21 eV (14% of ωB97M-V's).", "of_which_eV": {"zero-point": -0.11, "spin–orbit": 0.0}, "dissociation_energy_of_Mo(CO)(NO)⁺_into_these_in_ωB97M-V_eV": 1.79}, {"dissociative ionisation": "e⁻ + Mo(CO)(NO) → Mo(CO) + NO⁺ + 2 e⁻", "eV": {"ωB97M-V": 11.91, "PBE0-D3(BJ)": 12.46, "r²SCAN-D4": 12.84, "B2GP-PLYP-D3(BJ)": 12.18, "CCSD(T)": 12.26}, "agreement": "They agree on its sign, and span 0.93 eV (8% of ωB97M-V's).", "of_which_eV": {"zero-point": -0.07, "spin–orbit": 0.0}, "dissociation_energy_of_Mo(CO)(NO)⁺_into_these_in_ωB97M-V_eV": 5.01}, {"dissociative attachment": "e⁻ + Mo(CO)(NO) → Mo(CO)⁻ + NO", "eV": {"ωB97M-V": 1.68, "PBE0-D3(BJ)": 2.15, "r²SCAN-D4": 2.5, "B2GP-PLYP-D3(BJ)": 2.06, "CCSD(T)": 2.02}, "agreement": "They agree on its sign, and span 0.82 eV (49% of ωB97M-V's).", "of_which_eV": {"zero-point": -0.11, "spin–orbit": -0.01}, "dissociation_energy_of_Mo(CO)(NO)⁻_into_these_in_ωB97M-V_eV": 2.85}, {"dissociative attachment": "e⁻ + Mo(CO)(NO) → Mo(CO) + NO⁻", "eV": {"ωB97M-V": 2.45, "PBE0-D3(BJ)": 2.69, "r²SCAN-D4": 2.96, "B2GP-PLYP-D3(BJ)": 2.78, "CCSD(T)": 3.05}, "agreement": "They agree on its sign, and span 0.60 eV (24% of ωB97M-V's).", "of_which_eV": {"zero-point": -0.14, "spin–orbit": 0.0}, "dissociation_energy_of_Mo(CO)(NO)⁻_into_these_in_ωB97M-V_eV": 3.62}, {"ion pair": "e⁻ + Mo(CO)(NO) → Mo(CO)⁺ + NO⁻ + e⁻", "eV": {"ωB97M-V": 8.58, "PBE0-D3(BJ)": 9.15, "r²SCAN-D4": 9.6, "B2GP-PLYP-D3(BJ)": 9.0, "CCSD(T)": 9.33}, "agreement": "They agree on its sign, and span 1.02 eV (12% of ωB97M-V's).", "of_which_eV": {"zero-point": -0.14, "spin–orbit": 0.0}}]}], "notes": ["Some or all of the channels that give an ion of Mo(NO) are missing here, and they may need much less than those given."]}, "structures": [{"species": "Mo(CO)(NO)", "spin": "doublet", "⟨S²⟩_in_ωB97M-V": 0.82, "spins_relaxed": ["doublet", "quartet"], "electronic_energies_of_other_low_spins_over_this_one_eV": {"quartet": {"ωB97M-V": 0.01, "PBE0-D3(BJ)": 0.1, "r²SCAN-D4": 0.16, "B2GP-PLYP-D3(BJ)": 0.28, "note": "This is a mixture of spins (⟨S²⟩ is 4.82 in ωB97M-V), so the pure quartet's gap may differ much."}}, "starts_relaxed": {"by the learned potential": 66, "by DFT": 11}, "in_ωB97X-D3(BJ)": {"parts": [{"part": "Mo", "count": 1, "Hirshfeld_charge_e": 0.45, "Hirshfeld_spin": 1.27}, {"part": "CO", "count": 1, "distances_Å": {"Mo–C": 1.91}, "Hirshfeld_charge_e": -0.19, "Hirshfeld_spin": -0.01}, {"part": "NO", "count": 1, "distances_Å": {"Mo–N": 1.739}, "Hirshfeld_charge_e": -0.26, "Hirshfeld_spin": -0.27}], "angles_degrees": {"C–Mo–N": [87]}, "zero_point_energy_eV": 0.428, "harmonic_wavenumbers_cm⁻¹": "101 378 398 407 503 625 688 1764 2036", "atoms_Å": "Mo 0.000 0.000 0.000; C 0.172 -1.777 0.679; O 0.310 -2.837 1.112; N 1.449 0.386 0.880; O 2.431 0.619 1.487"}}, {"species": "Mo(CO)(NO)⁺", "spin": "triplet", "⟨S²⟩_in_ωB97M-V": 2.25, "spins_relaxed": ["singlet", "triplet", "quintet", "septet"], "electronic_energies_of_other_low_spins_over_this_one_eV": {"singlet": {"ωB97M-V": 0.21, "PBE0-D3(BJ)": 0.17, "r²SCAN-D4": 0.05, "B2GP-PLYP-D3(BJ)": 0.08, "note": "This is a mixture of spins (⟨S²⟩ is 0.40 in ωB97M-V), so the pure singlet's gap may differ much."}}, "starts_relaxed": {"by the learned potential": 64, "by DFT": 19}, "in_ωB97X-D3(BJ)": {"parts": [{"part": "Mo", "count": 1, "Hirshfeld_charge_e": 0.85, "Hirshfeld_spin": 2.38}, {"part": "CO", "count": 1, "distances_Å": {"Mo–C": 2.077}, "Hirshfeld_charge_e": 0.17, "Hirshfeld_spin": 0.16}, {"part": "NO", "count": 1, "distances_Å": {"Mo–N": 1.774}, "Hirshfeld_charge_e": -0.01, "Hirshfeld_spin": -0.54}], "angles_degrees": {"C–Mo–N": [87]}, "zero_point_energy_eV": 0.425, "harmonic_wavenumbers_cm⁻¹": "85 314 358 361 390 558 605 1917 2263", "atoms_Å": "Mo 0.000 0.000 0.000; C -0.021 -1.954 0.702; O 0.025 -2.994 1.120; N 1.429 0.252 1.021; O 2.353 0.406 1.685"}}, {"species": "Mo(CO)(NO)⁻", "spin": "singlet", "⟨S²⟩_in_ωB97M-V": 0.69, "spins_relaxed": ["singlet", "triplet", "quintet"], "electronic_energies_of_other_low_spins_over_this_one_eV": {"triplet": {"ωB97M-V": 0.15, "PBE0-D3(BJ)": 0.21, "r²SCAN-D4": 0.31, "B2GP-PLYP-D3(BJ)": 1.22, "note": "This is a mixture of spins (⟨S²⟩ is 3.57 in ωB97M-V), so the pure triplet's gap may differ much."}, "quintet": {"ωB97M-V": 0.17, "PBE0-D3(BJ)": 0.17, "r²SCAN-D4": 0.2, "B2GP-PLYP-D3(BJ)": 1.19}}, "starts_relaxed": {"by the learned potential": 35, "by DFT": 18}, "in_ωB97X-D3(BJ)": {"parts": [{"part": "Mo", "count": 1, "Hirshfeld_charge_e": -0.2, "Hirshfeld_spin": -0.13}, {"part": "CO", "count": 1, "distances_Å": {"Mo–C": 1.898}, "Hirshfeld_charge_e": -0.36, "Hirshfeld_spin": 0.0}, {"part": "NO", "count": 1, "distances_Å": {"Mo–N": 1.734}, "Hirshfeld_charge_e": -0.44, "Hirshfeld_spin": 0.13}], "angles_degrees": {"C–Mo–N": [87]}, "zero_point_energy_eV": 0.414, "harmonic_wavenumbers_cm⁻¹": "97 368 397 402 516 645 693 1637 1926", "atoms_Å": "Mo 0.000 0.000 0.000; C 0.159 -1.516 1.130; O 0.282 -2.444 1.833; N 1.610 0.408 0.498; O 2.729 0.687 0.844"}}], "notes_on_the_results": {"doubts": ["ωB97M-V is 0.75 eV from CCSD(T) for e⁻ + Mo(CO)(NO) → Mo(CO)⁺ + NO⁻ + e⁻ (and over 0.35 eV for 4 more thresholds), so the main value is unsure.", "CCSD(T) is unsure, since its triples move it by 1.15 eV for e⁻ + Mo(CO)(NO) → Mo(CO)⁺ + NO + 2 e⁻ (and over 0.6 eV for 5 more thresholds).", "The double hybrid lies 0.73 eV outside the other functionals' range for the vertical electron affinity (and over 0.6 eV for the adiabatic electron affinity and the anion's vertical detachment energy). Either side may be wrong, as where one determinant describes a species badly.", "The quartet of Mo(CO)(NO) lies too close to its doublet to be sure of its spin.", "In the reference determinant of CCSD(T), Mo(CO)(NO) is a mixture of spins (⟨S²⟩ is 1.12, against 0.75 for a pure doublet), which makes CCSD(T) and B2GP-PLYP-D3(BJ) less sure.", "In ωB97M-V, Mo(CO)(NO)⁺ is a mixture of spins (⟨S²⟩ is 2.25, against 2.00 for a pure triplet), and no energy is corrected for that.", "In ωB97M-V, Mo(CO)(NO)⁻ is a mixture of spins (⟨S²⟩ is 0.69, against 0.00 for a pure singlet), and no energy is corrected for that.", "In ωB97M-V, Mo(NO) is a mixture of spins (⟨S²⟩ is 4.32, against 3.75 for a pure quartet), and no energy is corrected for that.", "The methods disagree on the spin of Mo(CO)⁻: the doublet is lower in B2GP-PLYP-D3(BJ), by up to 0.11 eV. The relaxed Mo(CO)⁻ is taken as the quartet in every method.", "In ωB97M-V, Mo(CO)⁻ is a mixture of spins (⟨S²⟩ is 4.20, against 3.75 for a pure quartet), and no energy is corrected for that.", "In ωB97M-V, Mo(CO)(NO)⁺ at the neutral's structure is a mixture of spins (⟨S²⟩ is 2.19, against 2.00 for a pure triplet), and no energy is corrected for that.", "In ωB97M-V, Mo(CO)(NO)⁻ at the neutral's structure is a mixture of spins (⟨S²⟩ is 0.69, against 0.00 for a pure singlet), and no energy is corrected for that.", "In the reference determinant of CCSD(T), Mo(CO)(NO) at the anion's structure is a mixture of spins (⟨S²⟩ is 1.11, against 0.75 for a pure doublet), which makes CCSD(T) and B2GP-PLYP-D3(BJ) less sure."]}, "run_times": ["search over shapes, conformers and spins, with the learned potential OrbMol-v2, 3 runs (3 to 5 atoms): 13 to 37 s each on 4 vCPUs (AMD EPYC, Intel Xeon).", "ωB97X-D3(BJ) relaxations of a neutral species, with its vibrations, and its single points in four functionals and with spin–orbit coupling, and its ions at that structure, its Hartree–Fock orbitals and its dipole in small fields, in PySCF, 4 runs (2 to 5 atoms): 21 to 1,356 s each on 4 vCPUs (AMD EPYC).", "CCSD(T) in a quadruple-zeta basis, in PySCF, 6 runs (5 atoms): 356 to 967 s each on 16 vCPUs (AMD EPYC).", "search over the ions' shapes, conformers and spins, with the learned potential OrbMol-v2, 2 runs (3 to 5 atoms): 23 to 40 s each on 4 vCPUs (AMD EPYC).", "ωB97X-D3(BJ) relaxations of a cation, with its vibrations, and its single points in four functionals and with spin–orbit coupling, in PySCF, 4 runs (2 to 5 atoms): 20 to 1,147 s each on 4 vCPUs (AMD EPYC, Intel Xeon).", "ωB97X-D3(BJ) relaxations of an anion, with its vibrations, and its single points in four functionals and with spin–orbit coupling, in PySCF, 3 runs (2 to 5 atoms): 55 to 1,839 s each on 4 vCPUs (AMD EPYC).", "ωB97X-D3(BJ) relaxations of a neutral species, with its vibrations, and its single points in four functionals and with spin–orbit coupling, in PySCF (3 atoms): 205 s on 4 vCPUs (Intel Xeon).", "CCSD(T) in a quadruple-zeta basis, in PySCF, 4 runs (3 atoms): 122 to 327 s each on 8 vCPUs (AMD EPYC, Intel Xeon).", "CCSD(T) in a quadruple-zeta basis, in PySCF, 5 runs (2 atoms): 7 to 22 s each on 4 vCPUs (AMD EPYC).", "ωB97X-D3(BJ) relaxations of an anion, in PySCF (2 atoms): 14 s on 4 vCPUs (AMD EPYC).", "a repeat of two charges' ωB97M-V single points, for the orbital between them, in PySCF, 2 runs (5 atoms): 72 to 158 s each on 4 vCPUs (Intel Xeon)."]}